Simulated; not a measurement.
{"formula": "Ca4BiNTe", "space_group": "Cmcm", "property": "Seebeck coefficient against doping and temperature", "of": {"carriers": "holes"}, "method": {"name": "Boltzmann equation at a constant relaxation time, on HSE06's bands with spin–orbit coupling, as our own script fitted them to its levels and r²SCAN's", "program": "The DFT code and BoltzTraP2 26.3.1", "known_error": "In our tests on 16 doped crystals with gaps under 1 eV in r²SCAN, it missed 66 measured coefficients by 20 μV/K in the median, and nine in ten by under 70."}, "notes": ["BoltzTraP2 interpolated the bands from 125 k-points that symmetry leaves distinct, and misses further points near the edges by about 2 meV.", "Each mass is that of one parabolic band with as many holes and the same conductivity or Seebeck coefficient. Those are of the holes alone, and count the undoped crystal's own among them.", "The values without an axis are for grains of all orientations side by side.", "While one sign of carrier conducts, the coefficient depends on how the relaxation time changes with energy, and not on its length. The second set of values has scattering in proportion to the density of states, which in doped crystals missed measurements by more, nearly always falling short, and sometimes had the wrong sign.", "Doping only moves the Fermi level in the static crystal's bands, which is crude at 10²¹ per cm³. Phonon drag and polarons are left out, and whether the crystal can be so doped or so heated isn't calculated.", "The remaining notes are on the crystal's structure and ground state.", "Without spin–orbit coupling, the gap in r²SCAN+rVV10 of a compound of Pb, Bi or Po can be far wider than the real one, as it is in PbTe and Bi₂Te₃.", "With spin–orbit coupling a gap in r²SCAN+rVV10 is usually too narrow, so it needn't be nearer the real one than the gap without."], "caution": "Some of these results are doubtful; see the notes after them.", "values": {"net_doping_per_cm3": [1e+18, 1e+19, 1e+20, 1e+21], "seebeck_coefficient_microvolt_per_K": {"300 K": [320, 147, 64, null], "600 K": [440, 253, 117, null], "900 K": [500, 324, 161, null]}, "seebeck_coefficient_with_scattering_by_density_of_states_microvolt_per_K": {"300 K": [253, 86, 22, null], "600 K": [352, 165, 46, null], "900 K": [404, 226, 76, null]}, "seebeck_coefficient_by_axis_microvolt_per_K": {"a": {"300 K": [331, 161, 75, null], "600 K": [464, 277, 130, null], "900 K": [510, 346, 173, null]}, "b": {"300 K": [317, 143, 55, null], "600 K": [428, 240, 106, null], "900 K": [496, 309, 149, null]}, "c": {"300 K": [316, 145, 65, null], "600 K": [438, 252, 118, null], "900 K": [496, 325, 163, null]}}, "conductivity_over_relaxation_time_1e18_per_ohm_m_s": {"300 K": [0.1, 0.92, 6.9, null], "600 K": [0.083, 0.8, 6.6, null], "900 K": [0.074, 0.7, 6.2, null]}, "conductivity_over_relaxation_time_by_axis_1e18_per_ohm_m_s": {"a": {"300 K": [0.06, 0.57, 5.9, null], "600 K": [0.057, 0.57, 5.7, null], "900 K": [0.057, 0.55, 5.4, null]}, "b": {"300 K": [0.13, 1.2, 7.6, null], "600 K": [0.1, 0.98, 7.3, null], "900 K": [0.085, 0.82, 6.6, null]}, "c": {"300 K": [0.11, 0.98, 7.2, null], "600 K": [0.088, 0.84, 7.0, null], "900 K": [0.078, 0.74, 6.5, null]}}, "undoped_seebeck_coefficient_microvolt_per_K": {"600 K": -5, "900 K": -12}, "undoped_seebeck_coefficient_with_scattering_by_density_of_states_microvolt_per_K": {"600 K": 108, "900 K": 14}, "undoped_seebeck_coefficient_by_axis_microvolt_per_K": {"a": {"600 K": -299, "900 K": -190}, "b": {"600 K": 531, "900 K": 355}, "c": {"600 K": -111, "900 K": -86}}, "undoped_conductivity_over_relaxation_time_1e18_per_ohm_m_s": {"600 K": 0.00051, "900 K": 0.016}, "undoped_conductivity_over_relaxation_time_by_axis_1e18_per_ohm_m_s": {"a": {"600 K": 0.00052, "900 K": 0.017}, "b": {"600 K": 0.00041, "900 K": 0.012}, "c": {"600 K": 0.00061, "900 K": 0.019}}, "undoped_carriers_of_each_sign_per_cm3": {"600 K": 3100000000000000.0, "900 K": 1.1e+17}, "fermi_level_below_the_valence_band_top_eV": {"300 K": [-0.03, 0.05, 0.21, null], "600 K": [-0.13, 0.0, 0.19, null], "900 K": [-0.25, -0.07, 0.16, null]}, "conductivity_mass_in_electron_masses": {"300 K": [0.28, 0.31, 0.41, null], "600 K": [0.34, 0.35, 0.42, null], "900 K": [0.39, 0.4, 0.46, null]}, "seebeck_mass_in_electron_masses": {"300 K": [0.26, 0.28, 0.47, null], "600 K": [0.33, 0.35, 0.47, null], "900 K": [0.4, 0.41, 0.49, null]}, "highest_power_factor_over_relaxation_time_1e10_W_per_m_K2_s": {"300 K": 2.8, "600 K": 9.2, "900 K": 17}, "doping_at_that_power_factor_per_cm3": {"300 K": 1e+20, "600 K": 1e+20, "900 K": 2e+20}, "seebeck_coefficient_at_that_power_factor_microvolt_per_K": {"300 K": 62, "600 K": 103, "900 K": 126}, "with_a_coefficient_of_at_least_100_microvolt_per_K": {"highest_power_factor_over_relaxation_time_1e10_W_per_m_K2_s": {"300 K": 2.1}, "doping_at_that_power_factor_per_cm3": {"300 K": 3e+19}, "seebeck_coefficient_at_that_power_factor_microvolt_per_K": {"300 K": 100}}, "gap_of_these_bands_eV": 0.87}, "structure": {"cell": {"a": 6.768, "b": 15.988, "c": 6.774}, "sites": [["Ca", "4c", 0, 0.0943, 0.25], ["Ca", "4c", 0, 0.4029, 0.25], ["Ca", "8d", 0.25, 0.25, 0], ["Bi", "4c", 0, 0.8936, 0.25], ["N", "4c", 0, 0.2515, 0.25], ["Te", "4c", 0, 0.6067, 0.25]], "relaxed_in": "r²SCAN+rVV10", "starting_structure": "a calculated one from the Alexandria database"}, "ground_state": {"method": "r²SCAN+rVV10", "program": "dft", "energy_above_hull_meV_per_atom": 28, "magnetic_order": "none"}, "notes_on_the_results": {"notes": ["The bands are r²SCAN's, corrected by a fit to HSE06's own levels at 38 k-points. Near the edges the fit misses a point that is left out of it by about 6 meV, on average.", "The bands have a gap of 0.87 eV, against a gap of 0.60 eV in r²SCAN with spin–orbit coupling.", "Within 0.3 eV of their top, the valence bands have maxima at Γ (one valley) and at Γ (one valley, 0.15 eV lower).", "The undoped crystal's own electrons and holes change the coefficient by 10 μV/K or more up to 10¹⁸ per cm³ at 900 K, and the second set's often at heavier doping and lower temperature too. Those values hang on the gap, and on giving electrons and holes the same relaxation time.", "The undoped values hang on the gap, and the coefficient above all on the assumption that electrons and holes have the same relaxation time. At 600 and 900 K the two sets disagree even in its sign, so the bands alone don't settle it. At 600 K they hold only for a perfect crystal, since a real one's defects can outnumber so few carriers. At 300 K the gap is too wide for the sums to give them.", "A null Seebeck coefficient at one doping is where the Fermi level would lie over 0.5 eV beyond the gap, which wasn't calculated.", "The highest power factor is sought among the dopings of 10¹⁷ to 10²¹ per cm³ that give the coefficient the carriers' own sign, and leave the Fermi level within 0.5 eV of the gap. At 300 K its coefficient is under 100 μV/K in size, so the carriers' own conduction of heat would leave a poor thermoelectric."]}, "run_times": {"this_property": ["r²SCAN single point, 2 runs (14 atoms): 10 s (36 k-points) and 19 s (120 k-points) on 4 vCPUs (AMD EPYC).", "r²SCAN single point with band energies (14 atoms, 72 k-points, bands at 82 k-points): 17 s on 16 vCPUs (AMD EPYC).", "r²SCAN single point with band energies, 2 runs (14 atoms, 72 k-points): 21 s (bands at 7 k-points) and 26 s (bands at 16 k-points) on 4 vCPUs (AMD EPYC).", "r²SCAN+SOC single point with band energies, 5 runs (14 atoms, 75 k-points): from 12 s (bands at 4 k-points) to 89 s (bands at 68 k-points) on 16 vCPUs, summing to 4.2 min.", "Gaussian-process model of a hybrid's correction to the bands, 3 runs: 1 s each on 4 vCPUs (Intel Xeon), summing to 3 s.", "HSE06+SOC single point with band energies, 5 runs (14 atoms, 3×3×3 k-mesh, bands at 6 k-points, light settings): 60 s to 2.5 min each on 32 vCPUs, summing to 9.2 min.", "BoltzTraP2, band interpolation and Boltzmann transport (14 atoms, 7 bands, 125 irreducible k-points): 2 s on 4 vCPUs (Intel Xeon).", "BoltzTraP2, band interpolation and search for valleys (14 atoms, 7 bands, 125 irreducible k-points): 2 s on 4 vCPUs (Intel Xeon).", "Together these used 6.2 vCPU-hours."]}}